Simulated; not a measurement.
{"material": "amorphous Hf₀.₇Ta₀.₃O₂.₁₅ on monolayer MoS₂", "family": "amorphous insulators on monolayer channels", "design": {"channel": "MoS2", "host": "Hf", "guest": "Ta", "share": 0.3, "nitrogen": 0}, "what": "one cell of amorphous Hf₀.₇Ta₀.₃O₂.₁₅", "formula": "Hf23Ta10O71", "method": "Quenched from the melt with the learned potential PET-MAD, which also gave the vibrations, and relaxed with its cell in r²SCAN (our DFT code). The gap with vibrations is from one snapshot, so its difference from the gap at rest is noisy. A gap is at Γ. It passes over one filled level for every 20 anions, and up to as many empty ones that are spread over fewer than ten atoms. The optical permittivity is from r²SCAN in VASP.", "check_against_measurements": {"summary": "This method failed its check, against 20 barriers for holes by photoemission on MoS₂ and WS₂ of one or more layers. A change of insulator was 1.31 eV off (root mean square), where 0.5 was allowed and predicting no change gives 1.28. The values were 1.0 eV off, and the worst, one each of TiO₂ and ZnO, 2.5 eV. Three changes of channel on silica were 0.95 eV off, against 0.57. Six conduction edges by internal photoemission were from 0.4 eV too low to 1.4 eV too high. These figures are from before hydrogen was tethered to the anions in the melt. The channel's gap, which the barrier for electrons subtracts, is unchecked, as are the density, the permittivity and the bonds.", "properties": {}}, "caveats": ["By our own rule, a cell is partly crystallised if its cations' strongest Bragg peak is over half a perfect crystal's. Glassy ones have 0.15 to 0.4 of it, and some lie between.", "The hybrid's gaps of these glasses can miss those of real films by about 2 eV either way. Silica's is 9.9 eV against a measured 8.9 (Afanas'ev and Stesmans, 2000)."], "quench_ps": 13.8, "partly_crystallised": false, "density_g_cm3": 8.583, "optical_permittivity_zz": 4.24, "gap_ev": {"r2scan": 4.232, "hse06": 5.229, "dielectric_dependent_pbe0": 5.868, "dielectric_dependent_pbe0_with_vibrations": 5.892}, "cations": {"Hf": {"anions_around": 6.174, "median_bond_angstrom": 2.094}, "Ta": {"anions_around": 5.8, "median_bond_angstrom": 1.974}}, "largest_force_left_ev_angstrom": 0.05, "structure_from_learned_potential": {"lattice_angstrom": [[11.122, 0.0, 0.0], [0.0, 11.122, 0.0], [0.0, 0.0, 11.122]], "sites_fractional": [["O", 0.9136, 0.1447, 0.8945], ["Hf", 0.65, 0.4996, 0.2068], ["Hf", 0.6188, 0.8742, 0.627], ["O", 0.328, 0.5254, 0.6368], ["Hf", 0.4807, 0.5997, 0.6067], ["O", 0.8731, 0.7869, 0.044], ["O", 0.2492, 0.2796, 0.569], ["Hf", 0.7378, 0.1226, 0.8299], ["O", 0.3425, 0.057, 0.2888], ["O", 0.0255, 0.8757, 0.2624], ["Hf", 0.2889, 0.8868, 0.6004], ["O", 0.1166, 0.8174, 0.6447], ["O", 0.9607, 0.7805, 0.8136], ["O", 0.0715, 0.9878, 0.9328], ["O", 0.818, 0.4695, 0.6217], ["Hf", 0.9944, 0.1458, 0.0647], ["O", 0.3036, 0.8067, 0.7798], ["O", 0.7393, 0.9513, 0.9164], ["Hf", 0.228, 0.3934, 0.6939], ["O", 0.0881, 0.1123, 0.2187], ["O", 0.964, 0.0227, 0.6881], ["Hf", 0.8651, 0.9472, 0.3115], ["O", 0.2168, 0.2982, 0.3237], ["O", 0.1748, 0.7398, 0.9725], ["O", 0.9199, 0.6605, 0.5217], ["O", 0.8301, 0.5607, 0.1575], ["O", 0.6922, 0.4234, 0.026], ["O", 0.1442, 0.2023, 0.9689], ["O", 0.4874, 0.8792, 0.0645], ["O", 0.9267, 0.4207, 0.843], ["Ta", 0.2033, 0.5854, 0.0296], ["Ta", 0.7565, 0.5761, 0.5087], ["Ta", 0.7953, 0.7727, 0.8871], ["O", 0.5629, 0.1754, 0.8646], ["O", 0.5469, 0.0876, 0.152], ["O", 0.6915, 0.9443, 0.2542], ["O", 0.2213, 0.4787, 0.8904], ["Ta", 0.9353, 0.3615, 0.6864], ["O", 0.6183, 0.9545, 0.4769], ["Hf", 0.1338, 0.8466, 0.839], ["O", 0.8954, 0.118, 0.3706], ["O", 0.4204, 0.3603, 0.4107], ["O", 0.3679, 0.013, 0.9148], ["O", 0.4608, 0.8313, 0.2981], ["O", 0.8132, 0.2396, 0.7081], ["Ta", 0.5641, 0.271, 0.0454], ["Hf", 0.2803, 0.3187, 0.9722], ["O", 0.5066, 0.1592, 0.4091], ["O", 0.0018, 0.4104, 0.3801], ["Hf", 0.8827, 0.4544, 0.0123], ["Hf", 0.579, 0.5688, 0.9323], ["O", 0.2018, 0.0186, 0.7404], ["Hf", 0.3173, 0.4567, 0.2926], ["Ta", 0.1771, 0.9621, 0.2964], ["O", 0.4128, 0.6624, 0.9765], ["Hf", 0.3219, 0.1885, 0.435], ["O", 0.9723, 0.244, 0.5456], ["O", 0.2778, 0.6372, 0.1805], ["Ta", 0.9257, 0.6982, 0.1876], ["O", 0.0358, 0.5653, 0.0581], ["O", 0.2434, 0.9155, 0.1466], ["O", 0.869, 0.9299, 0.4963], ["O", 0.596, 0.4746, 0.5293], ["O", 0.3235, 0.2683, 0.8018], ["Ta", 0.5671, 0.2981, 0.4986], ["Hf", 0.939, 0.8266, 0.6256], ["O", 0.7761, 0.6062, 0.9092], ["O", 0.5087, 0.242, 0.6398], ["Hf", 0.4193, 0.1181, 0.7527], ["O", 0.6492, 0.6991, 0.5436], ["O", 0.394, 0.2119, 0.0625], ["Hf", 0.8381, 0.1172, 0.553], ["Hf", 0.4459, 0.8371, 0.8882], ["O", 0.2219, 0.5421, 0.4181], ["Hf", 0.3758, 0.0273, 0.0941], ["Hf", 0.6993, 0.0075, 0.0853], ["Hf", 0.5307, 0.9912, 0.3308], ["O", 0.7213, 0.2399, 0.4829], ["O", 0.4772, 0.4047, 0.9713], ["O", 0.0672, 0.4715, 0.6168], ["O", 0.5815, 0.3308, 0.2024], ["Hf", 0.0488, 0.2258, 0.371], ["O", 0.8229, 0.76, 0.2965], ["O", 0.0379, 0.6391, 0.3029], ["Ta", 0.0656, 0.1063, 0.8003], ["O", 0.1561, 0.0911, 0.4315], ["O", 0.607, 0.6438, 0.1068], ["O", 0.2316, 0.8677, 0.4265], ["O", 0.715, 0.0356, 0.6735], ["Hf", 0.4455, 0.7132, 0.1687], ["O", 0.0818, 0.2717, 0.7495], ["O", 0.4806, 0.5525, 0.27], ["O", 0.5476, 0.5636, 0.7593], ["O", 0.442, 0.7813, 0.5904], ["O", 0.3662, 0.0497, 0.5794], ["O", 0.7741, 0.8033, 0.7075], ["O", 0.5088, 0.9477, 0.7518], ["Ta", 0.0582, 0.5472, 0.4454], ["O", 0.8689, 0.0295, 0.1383], ["O", 0.9376, 0.3101, 0.0992], ["O", 0.613, 0.7581, 0.8784], ["O", 0.7152, 0.1782, 0.022], ["O", 0.7477, 0.5114, 0.3586], ["O", 0.2562, 0.4268, 0.1178]]}, "structure_after_r2scan": {"lattice_angstrom": [[11.1, -0.19, 0.005], [-0.19, 10.894, 0.037], [0.005, 0.037, 11.283]], "sites_fractional": [["O", 0.9126, 0.1439, 0.8957], ["Hf", 0.6536, 0.4978, 0.2048], ["Hf", 0.6214, 0.8771, 0.6239], ["O", 0.3268, 0.5293, 0.634], ["Hf", 0.4833, 0.5997, 0.605], ["O", 0.8711, 0.785, 0.0443], ["O", 0.2479, 0.2775, 0.571], ["Hf", 0.7351, 0.1235, 0.8325], ["O", 0.3388, 0.0576, 0.2902], ["O", 0.0164, 0.8756, 0.2609], ["Hf", 0.29, 0.8756, 0.5928], ["O", 0.117, 0.8182, 0.6458], ["O", 0.963, 0.7802, 0.8143], ["O", 0.0679, 0.9842, 0.9321], ["O", 0.8203, 0.4752, 0.6181], ["Hf", 0.9929, 0.1434, 0.0652], ["O", 0.306, 0.8014, 0.7707], ["O", 0.7419, 0.9508, 0.9171], ["Hf", 0.2281, 0.3919, 0.6943], ["O", 0.083, 0.1142, 0.2206], ["O", 0.9673, 0.0215, 0.69], ["Hf", 0.8571, 0.9464, 0.3144], ["O", 0.2166, 0.3009, 0.3266], ["O", 0.1877, 0.7457, 0.9702], ["O", 0.9252, 0.6665, 0.517], ["O", 0.8338, 0.5562, 0.1575], ["O", 0.6925, 0.4179, 0.025], ["O", 0.1427, 0.2032, 0.9675], ["O", 0.4972, 0.8782, 0.061], ["O", 0.9278, 0.4292, 0.8404], ["Ta", 0.2117, 0.5876, 0.0289], ["Ta", 0.7605, 0.5811, 0.5027], ["Ta", 0.7973, 0.7742, 0.8867], ["O", 0.5585, 0.1694, 0.8666], ["O", 0.5478, 0.0874, 0.1563], ["O", 0.6858, 0.9394, 0.2556], ["O", 0.2246, 0.4796, 0.892], ["Ta", 0.9352, 0.3697, 0.6865], ["O", 0.6246, 0.9657, 0.4766], ["Hf", 0.1393, 0.8481, 0.8368], ["O", 0.8873, 0.1215, 0.3708], ["O", 0.4209, 0.3655, 0.4153], ["O", 0.3641, 0.9986, 0.9186], ["O", 0.4553, 0.836, 0.2927], ["O", 0.8132, 0.2415, 0.7099], ["Ta", 0.5657, 0.2655, 0.0463], ["Hf", 0.2863, 0.3196, 0.9715], ["O", 0.5028, 0.1629, 0.4101], ["O", 0.0037, 0.4137, 0.383], ["Hf", 0.8872, 0.4575, 0.01], ["Hf", 0.582, 0.5647, 0.9316], ["O", 0.2069, 0.0266, 0.7499], ["Hf", 0.3188, 0.46, 0.293], ["Ta", 0.1731, 0.9634, 0.2968], ["O", 0.4097, 0.6569, 0.9807], ["Hf", 0.3189, 0.1899, 0.4369], ["O", 0.9722, 0.2463, 0.5467], ["O", 0.2818, 0.6384, 0.1826], ["Ta", 0.9274, 0.7029, 0.1895], ["O", 0.0413, 0.568, 0.0554], ["O", 0.2357, 0.9148, 0.1481], ["O", 0.8674, 0.9296, 0.4977], ["O", 0.5998, 0.4764, 0.5366], ["O", 0.3229, 0.2679, 0.8016], ["Ta", 0.5665, 0.2995, 0.5037], ["Hf", 0.9394, 0.8317, 0.6296], ["O", 0.7743, 0.6028, 0.908], ["O", 0.5066, 0.2366, 0.6418], ["Hf", 0.4094, 0.1114, 0.7538], ["O", 0.6548, 0.7047, 0.5373], ["O", 0.3922, 0.2034, 0.0598], ["Hf", 0.8343, 0.1192, 0.5536], ["Hf", 0.4452, 0.8303, 0.8854], ["O", 0.2274, 0.5503, 0.4157], ["Hf", 0.3769, 0.0185, 0.0957], ["Hf", 0.693, 0.9977, 0.0855], ["Hf", 0.5307, 0.9962, 0.3329], ["O", 0.7197, 0.2433, 0.4881], ["O", 0.4778, 0.3991, 0.9679], ["O", 0.0711, 0.4773, 0.6148], ["O", 0.5758, 0.329, 0.2008], ["Hf", 0.0451, 0.2271, 0.3739], ["O", 0.8168, 0.7521, 0.2962], ["O", 0.0393, 0.6398, 0.2999], ["Ta", 0.065, 0.1089, 0.8053], ["O", 0.1502, 0.0896, 0.4312], ["O", 0.6098, 0.6408, 0.1019], ["O", 0.2233, 0.8616, 0.4231], ["O", 0.718, 0.0337, 0.6781], ["Hf", 0.4518, 0.7116, 0.1677], ["O", 0.0781, 0.2773, 0.7514], ["O", 0.4864, 0.5549, 0.2706], ["O", 0.5405, 0.5746, 0.7612], ["O", 0.4461, 0.7817, 0.5801], ["O", 0.3613, 0.0443, 0.5774], ["O", 0.7733, 0.8023, 0.7097], ["O", 0.5081, 0.944, 0.7491], ["Ta", 0.0638, 0.5545, 0.4451], ["O", 0.8629, 0.0257, 0.1399], ["O", 0.9373, 0.3094, 0.094], ["O", 0.6145, 0.7577, 0.8855], ["O", 0.713, 0.1727, 0.0215], ["O", 0.7445, 0.5066, 0.359], ["O", 0.2629, 0.4257, 0.117]]}, "run_times": ["r²SCAN and HSE06 on the channel in our DFT code, 2 runs (3 to 12 atoms): 8 to 30 s each on 16 vCPUs (AMD EPYC, Intel Xeon).", "melt, quench and vibrations of the glass with PET-MAD, 6 runs (104 atoms): 1,465 to 3,469 s each on 4 vCPUs (AMD EPYC, Intel Xeon).", "r²SCAN relaxation of the glass in our DFT code, 6 runs (104 atoms): 164 to 480 s each on 16 vCPUs (AMD EPYC).", "levels of the glass in our DFT code, once with HSE06 and twice with dielectric-dependent PBE0, 6 runs (104 atoms): 425 to 805 s each on 16 vCPUs (AMD EPYC, Intel Xeon).", "melt and quench of the film with PET-MAD, 16 runs (119 atoms): 692 to 2,290 s each on 4 vCPUs (AMD EPYC, Intel Xeon).", "relaxation of the sheet on the film with PET-MAD and D3, 16 runs (155 atoms): 461 to 688 s each on 4 vCPUs (AMD EPYC).", "r²SCAN+rVV10 relaxation of the stack in our DFT code, 16 runs (155 atoms): 71 to 231 s each on 16 vCPUs (AMD EPYC, Intel Xeon)."]}